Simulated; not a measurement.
{"formula": "Ti4Mn3Au", "space_group": "P4/mmm", "property": "magnetic moments under pressure", "method": {"name": "r²SCAN, from cells of slightly less and more volume with the shape and atoms relaxed, at 0 K", "program": "dft", "known_error": "In our tests of r²SCAN on three strongly magnetic metals, the net moment's fall with pressure was within 12% of the measured one in two of them, but three times too small in YFe₂, and in 29 crystals whose d ln m/d ln V was 1 or more, another meta-GGA found no magnetic order in half, and typically differed by a factor of two in the rest."}, "notes": ["The values leave out spin–orbit coupling.", "The remaining notes are on the crystal's structure and ground state.", "r²SCAN can give a metal moments that are too large, or that the real one lacks, and can choose the wrong order."], "caution": "Some of these results are doubtful; see the notes after them.", "values": {"log_moment_slope_with_log_volume": 6.32, "hydrostatic_bulk_modulus_GPa": 118}, "structure": {"cell": {"a": 3.021, "c": 12.671}, "sites": [["Ti", "2g", 0, 0, 0.1282], ["Ti", "2g", 0, 0, 0.3523], ["Mn", "1c", 0.5, 0.5, 0], ["Mn", "2h", 0.5, 0.5, 0.2444], ["Au", "1d", 0.5, 0.5, 0.5]], "relaxed_in": "r²SCAN", "starting_structure": "a guess, made by putting other elements into another crystal's structure, and relaxing or resizing it with learned potentials"}, "ground_state": {"method": "r²SCAN", "program": "dft", "energy_above_hull_meV_per_atom": 38, "magnetic_order": "ferrimagnetic"}, "notes_on_the_results": {"notes": ["With 2% less and more volume (steps of 0.02 in ln V), and the shape and atoms relaxed, in the same magnetic order, the pressure changes by +2.48 and −2.24 GPa, which is a bulk modulus of 118 GPa. Each 1% of volume changes a by 0.30% and c by 0.40%.", "The integral of the spin density's size, which is 0.91 μB per atom, changes by −10.96% when squeezed and by +14.31% when stretched, so d ln m/d ln V is 6.32. The net moment changes by −0.147 and +0.129 μB per formula unit.", "Its elastic constants didn't settle whether the structure is mechanically stable, and these results are for it with its symmetry kept."]}, "run_times": {"this_property": ["r²SCAN relaxation in a fixed cell, 7 runs (8 atoms, 768 k-points, spin-polarised): from 19 s (3 steps) to 27 s (4 steps) on 16 vCPUs (AMD EPYC), summing to 2.7 min."]}}